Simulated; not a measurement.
{"material": "amorphous Ga₂Zr₂O₇ on GaN", "family": "amorphous insulators on GaN and silicon carbide", "design": {"channel": "GaN", "host": "Zr", "guest": "Ga", "share": 0.5, "nitrogen": 0}, "what": "one cell of amorphous Ga₂Zr₂O₇", "formula": "Ga20Zr20O70", "method": "Quenched from the melt with the learned potential PET-MAD, which also gave the vibrations, and relaxed with its cell in r²SCAN (our DFT code). The gap with vibrations is from one snapshot, so its difference from the gap at rest is noisy. A gap is at Γ. It passes over one filled level for every 20 anions, and up to as many empty ones that are spread over fewer than ten atoms. The optical permittivity is from r²SCAN in VASP.", "check_against_measurements": {"summary": "Barriers for holes were compared with 18 photoemission values from three groups, mostly of simple oxides on GaN. A change of insulator within one group's values was 0.63 eV off, against 1.03 eV for predicting no change, but among the metal oxides alone it was hardly better than predicting no change. Barriers for electrons failed the same check (1.6 eV off, no better than no change), and oxynitrides, the interface's own dipole and the other properties are unchecked.", "properties": {"barrier for holes": {"bar": "missed, with an error in a change of 0.63 eV, where 0.5 was allowed and predicting no change gives 1.03", "least_change_taken_as_resolved": "0.65 eV"}}, "failed": {"barrier for electrons": "an error in a change of 1.63 eV, against a bar of 0.50 and 1.60 for predicting no change"}}, "known_limit": "Against 12 measured cases on GaN and SiC, ten of this method's conduction edges were within about 0.8 eV, as often high as low. MgO's was about 3 eV too low, and that of an oxide of Al and Ti 1.5 eV too high. So a change in the barrier for electrons between insulators was no better than predicting none.", "caveats": ["By our own rule, a cell is partly crystallised if its cations' strongest Bragg peak is over half a perfect crystal's. Glassy ones have 0.15 to 0.4 of it, and some lie between.", "The hybrid's gaps of these glasses can miss those of real films by about 2 eV either way. Silica's is 9.9 eV against a measured 8.9 (Afanas'ev and Stesmans, 2000), and MgO's barriers on GaN are 2.3 eV for holes and 0.1 for electrons, against a measured 1.2 and 2.8 (Supardan and colleagues, 2019)."], "quench_ps": 13.8, "partly_crystallised": false, "density_g_cm3": 4.835, "optical_permittivity_zz": 3.722, "gap_ev": {"r2scan": 4.041, "hse06": 5.133, "dielectric_dependent_pbe0": 6.059, "dielectric_dependent_pbe0_with_vibrations": 5.815}, "cations": {"Ga": {"anions_around": 4.6, "median_bond_angstrom": 1.886}, "Zr": {"anions_around": 6.25, "median_bond_angstrom": 2.136}}, "largest_force_left_ev_angstrom": 0.037, "structure_from_learned_potential": {"lattice_angstrom": [[11.414, 0.0, 0.0], [0.0, 11.414, 0.0], [0.0, 0.0, 11.414]], "sites_fractional": [["O", 0.3545, 0.223, 0.6945], ["Ga", 0.4416, 0.3341, 0.6079], ["O", 0.2875, 0.4662, 0.7503], ["O", 0.5388, 0.4434, 0.1245], ["Ga", 0.9058, 0.2316, 0.2642], ["O", 0.9696, 0.5263, 0.9786], ["Ga", 0.1525, 0.0806, 0.4199], ["O", 0.6319, 0.6255, 0.7496], ["O", 0.5393, 0.3556, 0.7324], ["Zr", 0.9808, 0.9997, 0.156], ["O", 0.6786, 0.7718, 0.5467], ["Zr", 0.9235, 0.2102, 0.5732], ["O", 0.5328, 0.0645, 0.5799], ["Zr", 0.2916, 0.5987, 0.6241], ["O", 0.1517, 0.59, 0.302], ["O", 0.3425, 0.4405, 0.5334], ["O", 0.2094, 0.2717, 0.0977], ["Zr", 0.7754, 0.2105, 0.9079], ["Ga", 0.3876, 0.8434, 0.2375], ["O", 0.0024, 0.3533, 0.2016], ["O", 0.0447, 0.7037, 0.1403], ["Ga", 0.5124, 0.2376, 0.8716], ["Ga", 0.2913, 0.0528, 0.8977], ["O", 0.832, 0.1605, 0.7227], ["Zr", 0.9576, 0.434, 0.8126], ["O", 0.623, 0.2588, 0.9951], ["O", 0.3841, 0.3263, 0.9172], ["O", 0.1394, 0.3519, 0.3951], ["Ga", 0.1466, 0.2688, 0.2469], ["Zr", 0.1063, 0.7736, 0.298], ["O", 0.6262, 0.9932, 0.0986], ["O", 0.9824, 0.349, 0.6611], ["Zr", 0.536, 0.7278, 0.4305], ["O", 0.043, 0.1021, 0.0452], ["O", 0.446, 0.2577, 0.4625], ["Zr", 0.7612, 0.7283, 0.7097], ["O", 0.7854, 0.0781, 0.5142], ["Zr", 0.8182, 0.7502, 0.4269], ["O", 0.8017, 0.2753, 0.1315], ["Zr", 0.8988, 0.915, 0.8712], ["O", 0.1913, 0.1719, 0.8609], ["Ga", 0.2623, 0.3121, 0.8021], ["Zr", 0.2003, 0.5609, 0.8929], ["O", 0.701, 0.4247, 0.5481], ["O", 0.61, 0.138, 0.3214], ["O", 0.1517, 0.9181, 0.4064], ["O", 0.8471, 0.7396, 0.8749], ["Zr", 0.2029, 0.8331, 0.7847], ["Zr", 0.3692, 0.3602, 0.0899], ["O", 0.4398, 0.6602, 0.5529], ["O", 0.4522, 0.8935, 0.4217], ["O", 0.8013, 0.5312, 0.1222], ["O", 0.1336, 0.3846, 0.8858], ["Ga", 0.1715, 0.8067, 0.0548], ["O", 0.2977, 0.7534, 0.3504], ["O", 0.8448, 0.0776, 0.2515], ["O", 0.3235, 0.9739, 0.7553], ["O", 0.9429, 0.8205, 0.3288], ["O", 0.2711, 0.1798, 0.3439], ["O", 0.9064, 0.743, 0.5842], ["O", 0.926, 0.8705, 0.0441], ["O", 0.1277, 0.7233, 0.9247], ["O", 0.6874, 0.4201, 0.2931], ["Ga", 0.9043, 0.4093, 0.0826], ["O", 0.4638, 0.2187, 0.1662], ["O", 0.476, 0.5893, 0.312], ["Ga", 0.0967, 0.2381, 0.978], ["Zr", 0.4445, 0.0929, 0.3847], ["Ga", 0.9899, 0.6077, 0.6212], ["O", 0.298, 0.6751, 0.7922], ["O", 0.3039, 0.7465, 0.1319], ["O", 0.6243, 0.1444, 0.802], ["O", 0.8708, 0.2907, 0.4126], ["O", 0.3978, 0.0016, 0.2204], ["O", 0.0685, 0.5752, 0.762], ["Ga", 0.6613, 0.8647, 0.1805], ["Zr", 0.6928, 0.0556, 0.6673], ["Ga", 0.3844, 0.071, 0.6464], ["Zr", 0.6294, 0.2928, 0.1805], ["O", 0.2922, 0.5239, 0.0571], ["O", 0.1326, 0.9076, 0.1794], ["O", 0.0628, 0.1259, 0.5428], ["O", 0.6951, 0.6408, 0.3628], ["O", 0.5341, 0.7735, 0.2258], ["O", 0.237, 0.7859, 0.6096], ["O", 0.7578, 0.9096, 0.7443], ["O", 0.8302, 0.0564, 0.9445], ["O", 0.7789, 0.3836, 0.8327], ["Ga", 0.0694, 0.4952, 0.4033], ["Ga", 0.7357, 0.0454, 0.3649], ["Ga", 0.3081, 0.3396, 0.4084], ["Zr", 0.8958, 0.6818, 0.046], ["O", 0.7127, 0.8867, 0.3394], ["O", 0.9417, 0.2966, 0.9486], ["O", 0.3064, 0.0372, 0.5099], ["O", 0.0448, 0.9085, 0.781], ["O", 0.124, 0.5774, 0.536], ["O", 0.7351, 0.7316, 0.1272], ["Ga", 0.7893, 0.4358, 0.4184], ["Ga", 0.2904, 0.8682, 0.482], ["O", 0.3225, 0.4094, 0.2613], ["O", 0.8508, 0.5571, 0.6998], ["Ga", 0.4873, 0.0671, 0.0988], ["Zr", 0.6404, 0.5795, 0.2041], ["Zr", 0.6806, 0.4639, 0.7115], ["Zr", 0.3164, 0.5902, 0.2352], ["O", 0.2399, 0.9139, 0.9513], ["O", 0.4338, 0.0996, 0.9505], ["O", 0.054, 0.1373, 0.2871], ["O", 0.9133, 0.5464, 0.4261]]}, "structure_after_r2scan": {"lattice_angstrom": [[11.346, 0.115, -0.172], [0.115, 11.534, 0.095], [-0.172, 0.095, 11.391]], "sites_fractional": [["O", 0.3493, 0.2281, 0.6888], ["Ga", 0.446, 0.3312, 0.6071], ["O", 0.2885, 0.4705, 0.75], ["O", 0.5461, 0.4388, 0.1261], ["Ga", 0.9122, 0.2338, 0.2762], ["O", 0.9636, 0.5263, 0.9768], ["Ga", 0.1559, 0.0838, 0.4075], ["O", 0.626, 0.6173, 0.7551], ["O", 0.5397, 0.3479, 0.7381], ["Zr", 0.9698, 0.0192, 0.126], ["O", 0.6663, 0.7703, 0.5467], ["Zr", 0.9273, 0.1886, 0.5883], ["O", 0.5239, 0.0676, 0.5885], ["Zr", 0.293, 0.6005, 0.6198], ["O", 0.1589, 0.5933, 0.3047], ["O", 0.35, 0.4438, 0.5326], ["O", 0.2095, 0.2908, 0.099], ["Zr", 0.7813, 0.2055, 0.9174], ["Ga", 0.3766, 0.8506, 0.2254], ["O", 0.9984, 0.3683, 0.2179], ["O", 0.0344, 0.7029, 0.14], ["Ga", 0.5148, 0.2323, 0.8745], ["Ga", 0.2835, 0.0515, 0.8976], ["O", 0.8489, 0.1148, 0.746], ["Zr", 0.9553, 0.431, 0.8145], ["O", 0.6284, 0.2505, 0.9999], ["O", 0.3869, 0.3236, 0.9187], ["O", 0.1494, 0.3566, 0.3966], ["Ga", 0.149, 0.2812, 0.2463], ["Zr", 0.1133, 0.7776, 0.294], ["O", 0.628, 0.998, 0.103], ["O", 0.9756, 0.3264, 0.6762], ["Zr", 0.5256, 0.7288, 0.4239], ["O", 0.0742, 0.1048, 0.0376], ["O", 0.4518, 0.2582, 0.4624], ["Zr", 0.75, 0.7226, 0.7114], ["O", 0.7814, 0.0745, 0.5225], ["Zr", 0.8096, 0.7532, 0.4319], ["O", 0.8086, 0.2733, 0.1369], ["Zr", 0.8927, 0.9276, 0.8536], ["O", 0.1943, 0.1795, 0.855], ["Ga", 0.2647, 0.3178, 0.7986], ["Zr", 0.1986, 0.5644, 0.8872], ["O", 0.6921, 0.4145, 0.551], ["O", 0.6116, 0.1394, 0.3241], ["O", 0.162, 0.9233, 0.3919], ["O", 0.8424, 0.7481, 0.8701], ["Zr", 0.1986, 0.8347, 0.7783], ["Zr", 0.3735, 0.3669, 0.0884], ["O", 0.4404, 0.6589, 0.5492], ["O", 0.456, 0.903, 0.4266], ["O", 0.796, 0.5311, 0.1131], ["O", 0.1358, 0.3888, 0.8842], ["Ga", 0.1365, 0.8176, 0.0447], ["O", 0.3143, 0.7555, 0.3516], ["O", 0.8537, 0.0785, 0.2592], ["O", 0.3141, 0.9771, 0.7541], ["O", 0.9584, 0.7821, 0.3577], ["O", 0.2773, 0.1844, 0.3384], ["O", 0.8934, 0.7347, 0.5934], ["O", 0.9557, 0.8703, 0.0154], ["O", 0.1248, 0.7229, 0.9153], ["O", 0.6996, 0.4184, 0.2962], ["Ga", 0.9053, 0.4112, 0.086], ["O", 0.467, 0.2217, 0.161], ["O", 0.4805, 0.5911, 0.3011], ["Ga", 0.1066, 0.246, 0.9752], ["Zr", 0.4438, 0.0935, 0.3855], ["Ga", 0.9802, 0.5966, 0.6123], ["O", 0.2928, 0.6764, 0.7862], ["O", 0.2743, 0.757, 0.1374], ["O", 0.6348, 0.144, 0.8082], ["O", 0.8726, 0.2777, 0.4272], ["O", 0.3948, 0.0071, 0.2172], ["O", 0.0592, 0.5667, 0.7571], ["Ga", 0.6586, 0.8652, 0.1817], ["Zr", 0.6842, 0.0507, 0.6696], ["Ga", 0.373, 0.0759, 0.6478], ["Zr", 0.6352, 0.2891, 0.1844], ["O", 0.299, 0.5321, 0.0516], ["O", 0.1069, 0.9129, 0.176], ["O", 0.0641, 0.1179, 0.5319], ["O", 0.6944, 0.6431, 0.3622], ["O", 0.5264, 0.785, 0.2219], ["O", 0.2398, 0.7914, 0.6039], ["O", 0.736, 0.9027, 0.7457], ["O", 0.8473, 0.0554, 0.9785], ["O", 0.7779, 0.3688, 0.8321], ["Ga", 0.0756, 0.4984, 0.4034], ["Ga", 0.7415, 0.0481, 0.3659], ["Ga", 0.3172, 0.3455, 0.4058], ["Zr", 0.8922, 0.6835, 0.0388], ["O", 0.7216, 0.8911, 0.3387], ["O", 0.9458, 0.2975, 0.9582], ["O", 0.3036, 0.0426, 0.5067], ["O", 0.0353, 0.9072, 0.766], ["O", 0.1259, 0.5804, 0.5373], ["O", 0.7388, 0.7364, 0.1303], ["Ga", 0.793, 0.4226, 0.4328], ["Ga", 0.2965, 0.874, 0.4807], ["O", 0.3289, 0.4162, 0.2588], ["O", 0.8416, 0.5472, 0.7014], ["Ga", 0.4865, 0.0712, 0.0989], ["Zr", 0.6473, 0.5743, 0.2052], ["Zr", 0.6766, 0.4584, 0.7141], ["Zr", 0.317, 0.5951, 0.2282], ["O", 0.2285, 0.9137, 0.9463], ["O", 0.4323, 0.0949, 0.9461], ["O", 0.0593, 0.1486, 0.2759], ["O", 0.9182, 0.528, 0.4508]]}, "run_times": ["r²SCAN and HSE06 on the channel's crystal in our DFT code (4 atoms): 11 s on 16 vCPUs (Intel Xeon).", "melt, quench and vibrations of the glass with PET-MAD, 6 runs (110 atoms): 1,661 to 1,994 s each on 4 vCPUs (AMD EPYC).", "r²SCAN relaxation of the glass in our DFT code, 6 runs (110 atoms): 145 to 671 s each on 16 vCPUs (AMD EPYC, Intel Xeon).", "levels of the glass in our DFT code, once with HSE06 and twice with dielectric-dependent PBE0, 6 runs (110 atoms): 253 to 833 s each on 16 vCPUs (AMD EPYC, Intel Xeon).", "melt and quench of the insulator on the channel with PET-MAD, 10 runs (287 atoms): 957 to 2,162 s each on 16 vCPUs (AMD EPYC).", "r²SCAN relaxation of the stack in our DFT code, 10 runs (377 atoms): 324 to 609 s each on 16 vCPUs (AMD EPYC, Intel Xeon)."]}